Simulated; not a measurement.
{"title": "On amorphous HfF₄, one Hf atom takes 1 I in exchange for the surface's halide", "sort": "ligand exchange", "process": "A model of a step in thermal atomic layer etching. Materials and reagents are varied systematically, so this pair needn't be a known or workable etch.", "surface": "amorphous HfF₄. The reacting atom is one of the top Hf atoms, chosen for its low coordination. It starts with 6 F as neighbours, of which 2 F are terminal.", "notation": "Each energy is that of its equation's right side less the left, so it's negative where energy is released. What isn't in square brackets is a gas.", "series": [{"series": "On fluorides and fluorinated surfaces, a metal atom takes 1 I in exchange for the surface's halide", "what_changes": "the surface", "here": "amorphous HfF₄"}, {"series": "On surfaces of HfF₄, a metal atom takes 1 I in exchange for the surface's halide", "what_changes": "the face or the site", "here": "amorphous HfF₄"}, {"series": "On amorphous HfF₄, one Hf atom takes 1 of an anionic ligand in exchange for the surface's halide", "what_changes": "the ligand", "here": "I"}, {"series": "On amorphous HfF₄, one Hf atom takes one I after another", "what_changes": "their number", "here": 1}], "method": {"slab": "The slab is the lowest of 16 melts that were quenched within about 25 ps by the learned potential PET-MAD with D3(BJ). Both its sides were relaxed in r²SCAN+rVV10 before its lowest atoms were held. For this record DFT relaxed all but the 41 held atoms of the slab's 105 (Hf₂₁F₈₄), in a periodic cell of 11.80 by 11.80 Å at 90° (1.39 nm²) that is 30 Å high.", "dft": "Plane-wave PAW DFT in our DFT code, with a cutoff of 570 eV (around which the plane waves fade out), the Γ point alone, Gaussian smearing of 0.02 eV and a dipole correction. Each gas is one molecule in a box, at the same cutoff. Structures were converged on r²SCAN+rVV10's own forces, to 0.03 eV/Å unless a doubt says otherwise, by our optimiser, in which a learned potential only chooses the next point. Each energy is then a single point with a search for lower electronic states, magnetic ones included. The values in HSE06-D3(BJ), rev-vdW-DF2, RPBE and ωB97M-V are such single points on r²SCAN+rVV10's structures, and not those methods' own minima or saddles. RPBE has no dispersion term, so can put a state that dispersion binds, as it does a large adsorbed molecule, far too high.", "search": "Each changed surface was searched with the potential PET-MAD-S 1.6, learned from r²SCAN without spin, with D3(BJ) added, in 144 to 480 relaxations from random starts, short hot dynamics, ligands placed anew and hops of anions. Only forms in which every ligand is whole and bonded to the reacting atom, and no other metal atom has moved by over 1.6 Å, were counted. Those counts include a deeper search, from new starts and with more moves of anions, for the surface without its Hf atom and 4 F. Molecules' shapes and spins were searched with the learned potential OrbMol-v2. DFT relaxed the lowest one or few of each, and its own lowest is given. A lower form may exist."}, "known_errors": ["This sort missed our check against the temperatures at which chlorosilanes and TiCl₄ begin to etch fluoride powders, which tests only an order. Over 17 cases, the energy of an atom's whole removal from one flat face in r²SCAN+rVV10 put 28 of 38 like pairs (74%) in the measured order, where the mark was 75% and chance gives 50%. Those cases rest on seven slabs, and no other ligand or sort of surface was tested.", "A search with twice the effort and another seed led DFT to a form of one of the changed surfaces over 0.1 eV lower in 11 of 46 repeated cases (by up to 1.33 eV). Those repeats were made without any deeper search. On halides, slabs with 1.5 to 2.1 times the atoms changed 12 cases' energies by 0.076 eV on average (2.1% of their mean size), and by at most 0.22. VASP, on the same structures and where it found the same total moments, changed 26 cases' energies by 0.035 eV on average (1.3% of their mean size), and by at most 0.18. A finer k-mesh changed 24 cases' energies by 0.007 eV on average (0.2% of their mean size), and by at most 0.08.", "With two or more ligands on the atom, one search alone can miss a far lower form. ", "Molecules and crystals passed our check of the changes between like cases, against measured or tabulated enthalpies, which include the vibrations that these energies lack. r²SCAN+rVV10's mean errors, with their shares of the enthalpies' mean size, were 0.17 eV (5%) for 19 sublimations of halides, 0.10 eV (9%) for 13 gaseous dimers and adducts, 0.31 eV (33%) for 9 gas reactions that each exchange two to four F for Cl (half of it from InF₃ alone) and 0.33 eV (35%) for 4 reactions that form gaseous acetylacetonates. In the first two groups its values mostly lie above the enthalpies. On r²SCAN+rVV10's structures the four shares were 4, 8, 50 and 52% in HSE06-D3(BJ); 11, 10, 39 and 46% in rev-vdW-DF2; 43, 42, 41 and 53% in RPBE; 4, 5, 35 and 24% in ωB97M-V.", "Energies are electronic ones, extrapolated to no smearing, with no zero-point, thermal or entropy terms and no spin–orbit coupling. They hold for this slab and coverage, and the slab's size wasn't varied for this case.", "These are differences between minima. No barrier was calculated, nor any decomposition of the ligands, and each gas is the one written molecule, though some would condense or form larger ones."], "doubts": ["An amorphous surface has many unlike sites, and this is one site of one small model."], "values": [{"quantity": "energy to take up the last ligand from its acid", "definition": "[the starting surface] + HI → [the surface with 1 I on its Hf atom and 1 F fewer] + HF", "eV": {"r²SCAN+rVV10": 0.3, "HSE06-D3(BJ)": 0.15, "rev-vdW-DF2": 0.37, "ωB97M-V": 0.3}}, {"quantity": "energy for the atom to leave with its ligands", "definition": "[the surface with 1 I on its Hf atom and 1 F fewer] → [the surface without its Hf atom and 4 F] + HfF₃I", "eV": {"r²SCAN+rVV10": 3.01, "HSE06-D3(BJ)": 2.8, "rev-vdW-DF2": 2.22, "ωB97M-V": 3.07}}, {"quantity": "energy for the atom to leave as its plain halide", "definition": "[the starting surface] → [the surface without its Hf atom and 4 F] + HfF₄", "eV": {"r²SCAN+rVV10": 3.0, "HSE06-D3(BJ)": 2.72, "rev-vdW-DF2": 2.23, "ωB97M-V": 3.05}}, {"quantity": "energy of the whole removal from this site", "definition": "[the starting surface] + HI → [the surface without its Hf atom and 4 F] + HfF₃I + HF", "eV": {"r²SCAN+rVV10": 3.31, "HSE06-D3(BJ)": 2.95, "rev-vdW-DF2": 2.59, "RPBE": 1.06, "ωB97M-V": 3.37}, "agreement": "The 4 methods with dispersion agree on the sign, and span 0.78 eV, or 24% of r²SCAN+rVV10's value. RPBE, without dispersion, has the same sign as r²SCAN+rVV10."}, {"quantity": "energy to take up the last ligand from another reagent", "definition": "[the starting surface] + SiI₄ → [the surface with 1 I on its Hf atom and 1 F fewer] + SiFI₃", "eV": {"r²SCAN+rVV10": -0.27, "HSE06-D3(BJ)": -0.23, "rev-vdW-DF2": -0.13, "RPBE": 0.1, "ωB97M-V": -0.27}, "agreement": "The 4 methods with dispersion agree on the sign, and span 0.14 eV, or 52% of r²SCAN+rVV10's value. RPBE, without dispersion, has the opposite sign to r²SCAN+rVV10."}, {"quantity": "energy of the whole removal from this site by that reagent", "definition": "[the starting surface] + SiI₄ → [the surface without its Hf atom and 4 F] + HfF₃I + SiFI₃", "eV": {"r²SCAN+rVV10": 2.74, "HSE06-D3(BJ)": 2.57, "rev-vdW-DF2": 2.09, "ωB97M-V": 2.8}}], "states": {"about": "All of these are r²SCAN+rVV10's, unless a key names another method. An atom's number is its place in the cell, and a bonded neighbour is any atom within about 1.3 times the sum of the covalent radii. A slab's gap and edges are those of the whole thin slab at its k-points, surface states and underside included, so they aren't the material's own. Where a molecule has no bound empty level, its LUMO is a state of its box. The dipole is the whole cell's, and is positive where its positive end is on top. Numbers differ from state to state. Positions are those of the reacting atom, its ligands and their bonded neighbours, or of the atoms around a vacancy, with the vacuum along +z.", "each": [{"state": "the starting surface", "formula": "Hf₂₁F₈₄", "bonded_neighbours_Å": {"Hf101": "F58 1.88, F29 1.88, F81 2.06, F43 2.08, F40 2.08, F64 2.14"}, "bonds_that_tie_it_to_the_surface_Å": {"Hf101": [2.06, 2.08, 2.08, 2.14]}, "bader_charges_e": {"Hf101": 2.89}, "gap_eV": {"r²SCAN+rVV10": 6.51, "HSE06-D3(BJ)": 8.09}, "band_edges_from_the_vacuum_eV": {"r²SCAN+rVV10": {"highest_filled": -10.42, "lowest_empty": -3.9}, "HSE06-D3(BJ)": {"highest_filled": -11.54, "lowest_empty": -3.45}}, "dipole_e_Å": 0.31, "positions_Å": "F29 11.54 6.23 16.30; F40 10.16 8.56 15.70; F43 10.86 7.35 13.63; F58 8.60 5.91 16.45; F64 8.46 6.97 13.86; F81 10.44 4.86 14.20; Hf101 9.96 6.53 15.32"}, {"state": "the surface with 1 I on its Hf atom and 1 F fewer", "formula": "Hf₂₁IF₈₃", "other_starts_relaxed_by_dft_lie_higher_by_eV": [0.0, 0.08, 0.08], "bonded_neighbours_Å": {"Hf100": "F29 1.88, F80 2.06, F43 2.07, F40 2.08, F63 2.13, I105 2.68"}, "bonds_that_tie_it_to_the_surface_Å": {"Hf100": [2.06, 2.07, 2.08, 2.13]}, "ligands'_bonds_to_metal_atoms_Å": ["I: I105–Hf100 2.68"], "rise_from_its_starting_place_Å": 0.0, "bader_charges_e": {"Hf100": 2.72, "I105": -0.5}, "gap_eV": {"r²SCAN+rVV10": 3.81, "HSE06-D3(BJ)": 4.71}, "band_edges_from_the_vacuum_eV": {"r²SCAN+rVV10": {"highest_filled": -7.64, "lowest_empty": -3.84}, "HSE06-D3(BJ)": {"highest_filled": -8.09, "lowest_empty": -3.38}}, "dipole_e_Å": 0.36, "positions_Å": "F29 11.66 6.29 16.14; F40 10.17 8.57 15.69; F43 10.85 7.36 13.63; F63 8.47 6.95 13.88; F80 10.43 4.87 14.19; Hf100 9.98 6.53 15.31; I105 8.23 5.66 17.16"}, {"state": "HI", "formula": "HI", "bonded_neighbours_Å": {"H1": "I2 1.61"}, "bader_charges_e": {"H1": -0.06, "I2": 0.06}}, {"state": "HF", "formula": "HF", "bonded_neighbours_Å": {"H1": "F2 0.92"}, "bader_charges_e": {"H1": 0.72, "F2": -0.72}}, {"state": "the surface without its Hf atom and 4 F", "formula": "Hf₂₀F₈₀", "other_starts_relaxed_by_dft_lie_higher_by_eV": [0.06, 0.06, 0.12, 0.28], "bonded_neighbours_Å": {"F39": "Hf86 2.06, Hf93 2.19", "F60": "Hf91 1.89", "Hf86": "F40 1.87, F39 2.06, F75 2.07, F38 2.09, F29 2.10, F41 2.11, F4 2.19", "Hf85": "F17 2.03, F23 2.03, F69 2.04, F49 2.05, F10 2.07, F77 2.08, F63 2.14", "Hf91": "F60 1.89, F30 1.95, F72 2.06, F28 2.10, F66 2.12, F59 2.15, F26 2.18", "F54": "Hf88 1.89", "F77": "Hf85 2.08, Hf99 2.17", "Hf88": "F34 1.89, F54 1.89, F79 2.11, F19 2.13, F64 2.19, F72 2.19, F8 2.30"}, "gap_eV": {"r²SCAN+rVV10": 6.17, "HSE06-D3(BJ)": 7.77}, "dipole_e_Å": 0.2, "positions_Å": "F39 10.83 -3.71 14.05; F54 17.35 -6.09 15.37; F60 8.37 -4.95 13.74; F77 12.93 -8.37 13.70; Hf85 11.38 -7.84 12.42; Hf86 11.46 -1.85 14.67; Hf88 15.67 -5.58 14.66; Hf91 7.07 -4.49 12.45"}, {"state": "HfF₃I", "formula": "HfIF₃", "bonded_neighbours_Å": {"Hf1": "F4 1.88, F3 1.88, F2 1.88, I5 2.69"}, "bader_charges_e": {"Hf1": 2.61, "F2": -0.68, "F3": -0.68, "F4": -0.68, "I5": -0.56}, "homo_lumo_gap_eV": {"r²SCAN+rVV10": 5.5, "HSE06-D3(BJ)": 6.26}, "positions_Å": "Hf1 8.30 8.23 7.93; F2 8.43 9.49 6.55; F3 8.21 6.52 7.17; F4 9.86 8.33 8.98; I5 6.12 8.70 9.44"}, {"state": "HfF₄", "formula": "HfF₄", "bonded_neighbours_Å": {"Hf1": "F5 1.89, F2 1.89, F4 1.89, F3 1.89"}, "bader_charges_e": {"Hf1": 2.78, "F5": -0.69}}, {"state": "SiI₄", "formula": "SiI₄", "bonded_neighbours_Å": {"Si1": "I5 2.44, I3 2.44, I2 2.44, I4 2.44"}, "bader_charges_e": {"Si1": 2.04, "I5": -0.51}}, {"state": "SiFI₃", "formula": "SiI₃F", "bonded_neighbours_Å": {"Si1": "F2 1.58, I5 2.42, I3 2.42, I4 2.42"}, "bader_charges_e": {"Si1": 2.5, "F2": -0.87, "I5": -0.54}}]}, "run_times": ["r²SCAN+rVV10 relaxation in our DFT code, with the learned potential PET-MAD choosing the steps, 15 runs (100 to 105 atoms): 50 to 176 s each on 16 vCPUs (AMD EPYC, Intel Xeon).", "r²SCAN+rVV10 single point in our DFT code, with a search for lower electronic states, 15 runs (100 to 105 atoms): 89 to 973 s each on 16 vCPUs (AMD EPYC, Intel Xeon).", "search for low forms with the learned potential PET-MAD and D3(BJ), 5 runs (100 to 105 atoms): 989 to 3,853 s each on 16 vCPUs (AMD EPYC, Intel Xeon).", "search for low forms with the learned potential PET-MAD and D3(BJ) (105 atoms): 1,984 s on 32 vCPUs (AMD EPYC).", "rev-vdW-DF2 single point in our DFT code, with a search for lower electronic states, 4 runs (100 to 105 atoms): 50 to 147 s each on 16 vCPUs (AMD EPYC, AMD EPYC 9755, Intel Xeon 6975P-C).", "RPBE single point in our DFT code, with a search for lower electronic states, 4 runs (100 to 105 atoms): 32 to 88 s each on 16 vCPUs (AMD EPYC, Intel Xeon).", "HSE06-D3(BJ) single point in our DFT code, with a search for lower electronic states (105 atoms): 20 s on one H200.", "ωB97M-V single point in our DFT code, with a search for lower electronic states (105 atoms): 47 s on one H200.", "HSE06-D3(BJ) single point in our DFT code, with a search for lower electronic states, 3 runs (100 to 105 atoms): 491 to 877 s each on 16 vCPUs (AMD EPYC, Intel Xeon).", "ωB97M-V single point in our DFT code, with a search for lower electronic states, 3 runs (100 to 105 atoms): 3,264 to 3,686 s each on 16 vCPUs (Intel Xeon).", "search for a molecule's low forms with the learned potential OrbMol-v2, 6 runs (2 to 5 atoms): 9 to 22 s each on 8 vCPUs (AMD EPYC, Intel Xeon).", "r²SCAN+rVV10 relaxation of a molecule in our DFT code, with the learned potential OrbMol-v2 choosing the steps, 6 runs (2 to 5 atoms): 12 to 32 s each on 16 vCPUs (AMD EPYC).", "r²SCAN+rVV10 single point of a molecule in our DFT code, with a search for lower electronic states, 6 runs (2 to 5 atoms): 32 to 70 s each on 8 vCPUs (AMD EPYC).", "rev-vdW-DF2 single point of a molecule in our DFT code, with a search for lower electronic states, 6 runs (2 to 5 atoms): 18 to 51 s each on 8 vCPUs (AMD EPYC).", "RPBE single point of a molecule in our DFT code, with a search for lower electronic states, 6 runs (2 to 5 atoms): 9 to 20 s each on 8 vCPUs (AMD EPYC).", "HSE06-D3(BJ) single point of a molecule in our DFT code, with a search for lower electronic states, 2 runs (2 atoms): 19 to 23 s each on 8 vCPUs (AMD EPYC).", "ωB97M-V single point of a molecule in our DFT code, with a search for lower electronic states, 2 runs (2 atoms): 66 to 90 s each on 8 vCPUs (AMD EPYC).", "HSE06-D3(BJ) single point of a molecule in our DFT code, with a search for lower electronic states, 4 runs (5 atoms): 11 to 17 s each on one H200.", "ωB97M-V single point of a molecule in our DFT code, with a search for lower electronic states, 3 runs (5 atoms): 18 to 20 s each on one H200.", "ωB97M-V single point of a molecule in our DFT code, with a search for lower electronic states (5 atoms): 17 s on one H100."]}